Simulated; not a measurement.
{"formula": "AgZn3GaS5", "space_group": "P1", "property": "Seebeck coefficient against doping and temperature", "of": {"carriers": "holes"}, "method": {"name": "Boltzmann equation at a constant relaxation time, on r²SCAN's bands with spin–orbit coupling", "program": "The DFT code and BoltzTraP2 26.3.1", "known_error": "In our only tests with gaps over 1 eV in r²SCAN, on three oxides and TiCoSb, whose gaps reach 2.2 eV, it fell short of all 14 measured coefficients, typically by a third. Our checks add no k-points between the lines that a note describes, so a value can occasionally be off by several times what they show, above all where many bands cross near an edge, as in a supercell."}, "notes": ["Each mass is that of one parabolic band with as many holes and the same conductivity or Seebeck coefficient.", "The values without an axis are for grains of all orientations side by side. In so low a symmetry the axes are the conductivity's principal ones, which are found anew at each doping and temperature.", "While one sign of carrier conducts, the coefficient depends on how the relaxation time changes with energy, and not on its length. The second set of values has scattering in proportion to the density of states, which in doped crystals missed measurements by more, nearly always falling short, and sometimes had the wrong sign.", "The highest power factor is sought among the dopings of 10¹⁷ to 10²¹ per cm³ that give the coefficient the carriers' own sign, and leave the Fermi level within 0.5 eV of the gap.", "Doping only moves the Fermi level in the static crystal's bands, which is crude at 10²¹ per cm³. Phonon drag and polarons are left out, and whether the crystal can be so doped or so heated isn't calculated.", "The remaining notes are on the crystal's structure and ground state.", "r²SCAN puts Cu's and Ag's filled d levels too high, so such a compound's gap is typically 0.6 to 1.1 eV too narrow, and can close."], "structure": {"cell": {"a": 6.339, "b": 6.667, "c": 10.193, "alpha": 70.97, "beta": 90, "gamma": 89.96}, "sites": [["Ag", "1a", 0, 0, 0], ["Ag", "1a", 0.4981, 0.1329, 0.4015], ["Zn", "1a", 0.0056, 0.7866, 0.407], ["Zn", "1a", 0.0064, 0.4077, 0.1982], ["Zn", "1a", 0.497, 0.3434, 0.9973], ["Zn", "1a", 0.5087, 0.9243, 0.8072], ["Zn", "1a", 0.512, 0.5241, 0.6027], ["Zn", "1a", 1.0029, 0.596, 0.8029], ["Ga", "1a", 0.0052, 0.1915, 0.6002], ["Ga", "1a", 0.5057, 0.7268, 0.2027], ["S", "1a", 0.1007, 0.1283, 0.4016], ["S", "1a", 0.1356, 0.5154, 0.6051], ["S", "1a", 0.1349, 0.3567, 1.0011], ["S", "1a", 0.1393, 0.9303, 0.784], ["S", "1a", 0.1457, 0.7206, 0.2161], ["S", "1a", 0.6025, 0.9985, 0.0085], ["S", "1a", 0.6338, 0.6, 0.7976], ["S", "1a", 0.6369, 0.7737, 0.4], ["S", "1a", 0.6377, 0.4181, 0.1877], ["S", "1a", 0.6456, 0.1926, 0.6179]], "relaxed_in": "r²SCAN", "starting_structure": "a calculated one from the Materials Project"}, "values": {"net_doping_per_cm3": [1e+18, 1e+19, 1e+20, 1e+21], "seebeck_coefficient_microvolt_per_K": {"300 K": [587, 391, 207, 73], "600 K": [691, 493, 298, 123], "900 K": [740, 542, 344, 156]}, "seebeck_coefficient_with_scattering_by_density_of_states_microvolt_per_K": {"300 K": [515, 319, 143, 35], "600 K": [624, 426, 234, 69], "900 K": [679, 481, 285, 101]}, "seebeck_coefficient_by_axis_microvolt_per_K": {"best conducting": {"300 K": [569, 372, 190, 61], "600 K": [670, 472, 278, 106], "900 K": [722, 524, 327, 141]}, "second": {"300 K": [618, 420, 231, 81], "600 K": [710, 512, 316, 133], "900 K": [754, 555, 358, 165]}, "third": {"300 K": [614, 417, 234, 91], "600 K": [721, 523, 327, 143], "900 K": [763, 565, 367, 172]}}, "conductivity_over_relaxation_time_1e18_per_ohm_m_s": {"300 K": [0.016, 0.16, 1.5, 12], "600 K": [0.013, 0.13, 1.2, 10], "900 K": [0.01, 0.1, 0.99, 8.6]}, "conductivity_over_relaxation_time_by_axis_1e18_per_ohm_m_s": {"best conducting": {"300 K": [0.03, 0.3, 2.6, 17], "600 K": [0.02, 0.2, 1.9, 14], "900 K": [0.015, 0.14, 1.4, 11]}, "second": {"300 K": [0.014, 0.14, 1.4, 13], "600 K": [0.013, 0.13, 1.3, 12], "900 K": [0.011, 0.11, 1.1, 10]}, "third": {"300 K": [0.0052, 0.052, 0.5, 5.5], "600 K": [0.0052, 0.052, 0.52, 5.2], "900 K": [0.0047, 0.047, 0.47, 4.4]}}, "fermi_level_below_the_valence_band_top_eV": {"300 K": [-0.11, -0.05, 0.01, 0.14], "600 K": [-0.29, -0.17, -0.05, 0.11], "900 K": [-0.49, -0.32, -0.13, 0.07]}, "conductivity_mass_in_electron_masses": {"300 K": [1.7, 1.7, 1.9, 2.4], "600 K": [2.2, 2.2, 2.3, 2.7], "900 K": [2.8, 2.8, 2.8, 3.3]}, "seebeck_mass_in_electron_masses": {"300 K": [2.1, 2.1, 2.2, 2.5], "600 K": [2.3, 2.3, 2.3, 2.3], "900 K": [2.2, 2.2, 2.2, 2.1]}, "highest_power_factor_over_relaxation_time_1e10_W_per_m_K2_s": {"300 K": 7.4, "600 K": 17, "900 K": 21}, "doping_at_that_power_factor_per_cm3": {"300 K": 3e+20, "600 K": 6e+20, "900 K": 7e+20}, "seebeck_coefficient_at_that_power_factor_microvolt_per_K": {"300 K": 128, "600 K": 161, "900 K": 180}, "gap_of_these_bands_eV": 2.17}, "ground_state": {"method": "r²SCAN", "program": "dft", "energy_above_hull_meV_per_atom": 13, "magnetic_order": "none"}, "notes_on_the_results": {"notes": ["The bands have a gap of 2.17 eV, against a gap of 2.17 eV without spin–orbit coupling.", "Within 0.3 eV of their top, the valence bands have maxima at Γ (one valley), at Γ (one valley, 0.06 eV lower) and at Γ (one valley, 0.13 eV lower).", "The sums count the calculated bands' states within 1.2 eV of the band edges, with BoltzTraP2's limit on the Fermi function's argument (fd._FD_XMAX) set to 60. For the second set, our script finds the mean squared velocity at each energy in bins of 0.005 meV, on up to eight randomly shifted k-meshes.", "BoltzTraP2 interpolated the bands from 644 k-points that symmetry leaves distinct, and misses further points near the edges by about 1 meV. The crystal's lattice planes lie up to 9.6 Å apart, so each k-point near a band edge was put on a line of 12 across the zone, at right angles to those planes. As a check, the sums were repeated with lines of half as many, and with a Fourier series that is smoother from one line to the next, each time with other random shifts. That changes the given tables of Seebeck coefficients and conductivities by 2% or less, with a coefficient's size taken as at least 86 μV/K and at most 500."]}, "run_times": {"this_property": ["r²SCAN+SOC single point with band energies, 4 runs (20 atoms, 24 k-points): from 32 s (bands at 7 k-points) to 93 s (bands at 112 k-points) on 16 vCPUs (AMD EPYC), summing to 4.2 min.", "r²SCAN+SOC single point with band energies, 3 runs (20 atoms, 24 k-points): from 4.9 min (bands at 145 k-points) to 9.6 min (bands at 144 k-points) on 16 vCPUs (Intel Xeon), summing to 21 min.", "BoltzTraP2, band interpolation and Boltzmann transport, 3 runs (20 atoms, 20 bands): from 45 s to 75 s (both of those: 644 irreducible k-points) on 4 vCPUs (AMD EPYC), summing to 3.1 min.", "BoltzTraP2, band interpolation and search for valleys (20 atoms, 20 bands, 217 irreducible k-points): 10 s on 4 vCPUs (Intel Xeon).", "Together these used 6.9 vCPU-hours."]}}